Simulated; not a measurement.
{"formula": "Rh2AgSn", "space_group": "Fm-3m", "property": "orbital make-up of the electronic states", "method": {"name": "r²SCAN, with Löwdin's projections of the states", "program": "our DFT code", "known_error": "In our tests on 61 crystals, our DFT code and VASP agreed within 0.05 eV on a centre and 1 point on a share nine times in ten, but another choice of orbitals often changes a share by 10 to 60% of itself, and typically moves a centre by 0.1 eV, or by 0.3 for an early metal's d and 0.7 for a metal's p."}, "notes": ["Our DFT code projects the states on free atoms' orbitals, made orthogonal by Löwdin's method, and our own script averages over energy, so counts and shares are approximate.", "A shell's centre is the mean energy of the middle 80% of its filled states, over all its element's atoms, and its marks are the means around their 10% and 90% points. Its count includes its share of the bonds, so a formally empty shell has one too.", "Energies are from the Fermi level, and states are counted down to −12 eV, or −17 for Sn 5s and Sn 5p. A shell may have gaps between its marks, so its centre is a mean and needn't be a level. Weight in a distant band can pull a mark far out, and the centre too.", "Densities of states are of both spins, and are converged to about 5%, except beside narrow peaks and in dips. Those at the Fermi level are averaged over about 0.1 eV, so beside a steep edge they take in its tail.", "The rest of the states lies in shells that aren't named, such as most elements' outer s, or in no orbital, as between the atoms. Most metals' empty p shells aren't projected on, so their neighbours' counts and shares take in part of that weight.", "These states are calculated without spin–orbit coupling, which would split Sn 5p."], "structure": {"cell": {"a": 6.331}, "sites": [["Rh", "8c", 0.25, 0.25, 0.25], ["Ag", "4a", 0, 0, 0], ["Sn", "4b", 0.5, 0.5, 0.5]], "relaxed_in": "r²SCAN", "starting_structure": "a calculated one from the Alexandria database"}, "values": {"filled_shells": {"Rh 4d": {"electrons_per_atom": 8.6, "centre_eV": -2.04, "lower_mark_eV": -4.7, "upper_mark_eV": -0.6}, "Ag 4d": {"electrons_per_atom": 9.8, "centre_eV": -4.63, "lower_mark_eV": -5.6, "upper_mark_eV": -2.1}, "Sn 5s": {"electrons_per_atom": 1.3, "centre_eV": -8.21, "lower_mark_eV": -9.4, "upper_mark_eV": -3.4}, "Sn 5p": {"electrons_per_atom": 2.6, "centre_eV": -3.96, "lower_mark_eV": -5.9, "upper_mark_eV": -1.7}}, "states_at_the_fermi_level_per_eV_per_atom": 0.4, "mean_states_per_eV_per_atom_in_ranges_from_the_fermi_level": {"−1.5 to 0 eV": 1.24, "−0.3 to 0 eV": 0.52, "0 to 0.3 eV": 0.23, "0 to 1.5 eV": 0.38}, "shares_at_the_fermi_level_percent": {"Rh 4d": 82, "Sn 5p": 7, "Ag 4d": 4, "Sn 5s": 1, "the rest": 6}, "states_at_the_fermi_level_per_eV_per_atom_of_its_element": {"Rh 4d": 0.66, "Ag 4d": 0.07, "Sn 5s": 0.022, "Sn 5p": 0.11}}, "ground_state": {"method": "r²SCAN", "program": "our DFT code", "energy_above_hull_meV_per_atom": 28, "magnetic_order": "none"}, "notes_on_the_results": {"notes": ["Within 1.5 eV of the Fermi level the density of states, per eV and atom and averaged over about 0.1 eV, is highest (1.94) at −1.40 eV. It stays above half of that from −2.83 to −1.23 eV, which reaches beyond those 1.5 eV. Within 1.5 eV of the Fermi level it is lowest (0.18) at +0.25 eV."]}, "run_times": {"this_property": ["Our DFT code, r²SCAN single point with density of states (4 atoms, 10×10×10 k-mesh, 18×18×18 k-mesh for the density of states): 16 s on 4 vCPUs (AMD EPYC)."]}}